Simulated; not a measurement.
{"formula": "FrPu2Cl6", "space_group": "C2/m", "property": "orbital make-up of the electronic states", "method": {"name": "r²SCAN+U (U = 1 eV on Pu), with Löwdin's projections of the states", "program": "dft", "known_error": "We haven't tested it with a U on an f shell, and without a U another choice of orbitals often changes a share by 10 to 60% of itself, and typically moves a centre by 0.1 eV, or by 0.3 for an early metal's d and 0.7 for a metal's p."}, "notes": ["The DFT code projects the states on free atoms' orbitals, made orthogonal by Löwdin's method, and our own script averages over energy, so counts and shares are approximate.", "A shell's centre is the mean energy of the middle 80% of its filled states, over all its element's atoms, and its marks are the means around their 10% and 90% points. Its count includes its share of the bonds, so a formally empty shell has one too.", "Energies are from the valence-band top, and states are counted down to −12 eV, or −17 for Pu 6d and Cl 3p. A shell may have gaps between its marks, so its centre is a mean and needn't be a level. Weight in a distant band can pull a mark far out, and the centre too.", "The U lowers the filled states of the shell that it acts on and raises the empty ones, so these figures depend on its size.", "In reality the 5f states of Pu are much changed by spin–orbit coupling and by correlation, which are left out, so their figures are only a rough guide.", "The shares of the highest filled and the lowest empty state are means over any states that are degenerate with them. Those within 0.3 eV can differ, since a flatter band nearby can outweigh that state.", "The rest of the states lies in shells that aren't named, such as most elements' outer s, or in no orbital, as between the atoms. Most metals' empty p shells aren't projected on, so their neighbours' counts and shares take in part of that weight.", "The d shell of Pu is wide enough to take in part of the neighbours' states, so its weight in the filled states can be too high.", "The remaining notes are on the crystal's structure and ground state.", "Nearly all the compounds of Fr from which the hull is built are copies of like elements' compounds, so a missing competing phase is likelier than usual.", "r²SCAN+U can choose the wrong magnetic order, or give one to a crystal that really has none."], "caution": "The crystal's structure or ground state is in some doubt; see the notes after the results.", "values": {"filled_shells": {"Pu 6d": {"electrons_per_atom": 1.2, "centre_eV": null, "lower_mark_eV": null, "upper_mark_eV": -4.8}, "Pu 5f": {"electrons_per_atom": 5.6, "centre_eV": -1.3, "lower_mark_eV": -2.5, "upper_mark_eV": -0.6}, "Cl 3p": {"electrons_per_atom": 5.4, "centre_eV": -5.06, "lower_mark_eV": -5.8, "upper_mark_eV": -4.5}}, "shares_within_0.3_eV_of_the_valence_band_top_percent": {"Pu 5f": 94, "Pu 6d": 3, "Cl 3p": 1, "the rest": 2}, "shares_within_0.3_eV_of_the_conduction_band_bottom_percent": {"Pu 5f": 93, "Cl 3p": 5, "Pu 6d": 1, "the rest": 1}, "shares_of_the_highest_filled_state_percent": {"Pu 5f": 94, "Pu 6d": 4, "Cl 3p": 1, "the rest": 1}, "shares_of_the_lowest_empty_state_percent": {"Pu 5f": 93, "Cl 3p": 4, "Pu 6d": 2, "the rest": 1}, "other_spins_edge_below_the_valence_band_top_eV": 4.34, "other_spins_edge_above_the_conduction_band_bottom_eV": 1.52, "top_and_bottom_have_opposite_spins": false}, "structure": {"cell": {"a": 7.578, "b": 12.464, "c": 7.673, "beta": 90.59}, "sites": [["Fr", "2a", 0, 0, 0], ["Pu", "4h", 0, 0.3316, 0.5], ["Cl", "4i", 0.3652, 0, 0.2988], ["Cl", "8j", 0.2027, 0.191, 0.7107]], "relaxed_in": "r²SCAN+U (U = 1 eV on Pu)", "starting_structure": "a guess, made by putting other elements into another crystal's structure, with its cell estimated from like compounds, by learned potentials and a fit to DFT's volumes"}, "ground_state": {"method": "r²SCAN+U", "program": "dft", "energy_above_hull_meV_per_atom": 12, "magnetic_order": "ferromagnetic", "kind_of_order_is_decided_in_this_method": false}, "notes_on_the_results": {"notes": ["Part of Pu 6d lies far down, among the s bands, which pull its lower mark down to −9.2 eV, and can pull its centre too, which comes out at −5.47 eV, so neither is given as a value.", "The remaining notes are on the crystal's structure and ground state.", "The crystal's relaxation began in space group P-31m with 9 atoms in the primitive cell, and didn't keep that symmetry.", "The ground state's moments on plutonium are the spins alone, without the orbital moments that spin–orbit coupling brings. The real moments on plutonium, and their order, may be quite different, or they may vanish.", "The magnetic order is undecided, since the lowest states are too close to rank with confidence.", "The electrons with a U may settle in several states, and this is the lowest that a search found in this cell. An order of f orbitals can distort a crystal far more here than it really does."]}, "run_times": {"this_property": ["r²SCAN+U single point with density of states (9 atoms, 100 k-points, 648-point k-mesh for the density of states, spin-polarised): 3.8 min on 16 vCPUs (Intel Xeon)."]}}